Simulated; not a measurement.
{"conductor": "Ir (fcc)", "boundary": "Σ11 (113)[1-10] symmetric tilt boundary", "disorientation_deg": 50.5, "guest": "Sc", "series": ["The resistance that guests add to the Σ11 (113)[1-10] symmetric tilt boundary of Ir (fcc)", "The resistance that Sc adds to conductors' grain boundaries"], "method": "Landauer transmission at zero bias between two semi-infinite perfect crystals, from plane-wave PAW DFT in our DFT code, in r²SCAN, PBEsol, LAK (the meta-GGA of Lebeda, Aschebrock and Kümmel) and PBEsol+SOC (with spin–orbit coupling), all on one structure. The junction's potential comes from a slab of 43 atoms, with about 15 Å or more of each crystal, k-points that span 38 Å or more, a Gaussian smearing of 0.1 eV and no search for lower electronic states. Each crystal's potential comes from a bulk run of its own. The plane waves fade out smoothly around 570 eV in r²SCAN, 330 eV in PBEsol, 570 eV in LAK and 330 eV in PBEsol+SOC. The conductance per area, G, is averaged over the electrons' energies at 300 K, with the atoms at rest, and is summed over 1,421 inequivalent k-points in r²SCAN, which the program refined. With G₁ and G₂ the perfect crystals' ballistic conductances, the specific resistance is 1/G − (1/G₁ + 1/G₂)/2, a formula that takes the arriving electrons' directions to be randomised. 1 fΩ m² is 10⁻¹⁵ Ω m². Those sizes and methods are of the cell with 8.16 guests per nm². The clean boundary has the same cutoffs, in its own repeat.", "structure_found_by": "The clean boundary is flat, ordered and at 0 K. 2,755 trials on interatomic potentials, ranked by the learned potential PET-MAD, proposed its forms. r²SCAN relaxed the best in a periodic bicrystal, whose boundaries are about 13 Å apart, and this is the lowest that ended soundly, or the simplest that ties with it. It was then set between two perfect crystals at r²SCAN's lattice, which were held at the offset of that bicrystal's grains, and r²SCAN relaxed the 20 Å between them again, in a slab with about 7 Å or more of each. At 1.17 guests per nm², a learned potential proposed the guest's sites, r²SCAN relaxed 4 of them, and the lowest sound one was taken. Each denser cell starts from that site in a smaller repeat, with no new search, so it needn't be the lowest form at its coverage, and whether it would form wasn't calculated. Every cell was relaxed as a bicrystal with guests at one of its two boundaries, whose grains could part and slide, and then between perfect crystals as the clean one was. The guests are an ordered array, and not a random one. The dilute guest had no moment over 0.1 μB, so no cell has spin.", "tests": "On 15 ordered grain boundaries in 11 conductors, 25 Å of each crystal in the slab changed the resistance by at most 0.5%. Relaxing a region about 10 Å thicker around each of those boundaries changed its resistance by at most 2%. As a second code, SIESTA with TBtrans repeated 200 of our smaller ordered boundaries in PBEsol, on the same structures and by the same formula. Of those, 95 had a guest, and 183 were drawn at random. It gave no result on 2 more. Our DFT code's whole resistance differed from SIESTA's by a median 1.3%, and by at most 20%. In seven null tests, in which the guest was the host's own atom in a shaken supercell, the resistance came within 1.5% of the clean boundary's, and our margin for a real change is twice that. Without the refined run, what the guests add in the main method moved by a median 0.2% of the clean boundary's resistance, and by at most 3%, in 51 cells of 19 cases. A null test at copper's coherent twin was then 3.6% off, so without that run the margin is 7% at a boundary that reflects under a tenth.", "lab_check": "We found no usable measurement of what a known amount of an impurity adds to a boundary's resistance. On elemental metals' clean boundaries this method missed its lab check, as in earlier studies, since real polycrystals resisted up to several times as much.", "the_dilute_site": {"about": "In r²SCAN, PBEsol and RPBE, on r²SCAN's structures, scaled to each method's lattice, at a fixed length and at 0 K. A negative energy favours the boundary over the guest's lowest site in the bulk. In 20 tests, twice the area moved such an energy by about 0.04 eV on average (3 to 6% of the mean size), and by 0.2 eV at most. The lab check above isn't of these energies.", "sort": "in place of Ir", "distance_from_the_boundary's_plane_A": 0.0, "segregation_energy_eV": {"r²SCAN": -0.28, "PBEsol": -0.3, "RPBE": -0.29}}, "by_coverage": [{"guests_per_nm2": 1.17, "guests'_spacing_along_their_rows_and_between_those_A": [9.0, 9.5], "doubts": ["Some of these results are doubtful; see the notes after them."], "results": {"r²SCAN": {"specific_resistance_fOhm_m2": 0.379, "conductance_per_fOhm_m2": 1.15, "perfect_crystal's_ballistic_conductance_per_fOhm_m2": 2.04, "percent_of_channels_reflected": 43.6, "program's_estimate_of_the_k_sum's_error_in_the_conductance_percent": 0.8}, "PBEsol": {"specific_resistance_fOhm_m2": 0.371, "conductance_per_fOhm_m2": 1.165, "perfect_crystal's_ballistic_conductance_per_fOhm_m2": 2.05, "percent_of_channels_reflected": 43.2, "program's_estimate_of_the_k_sum's_error_in_the_conductance_percent": 0.8}, "LAK": {"specific_resistance_fOhm_m2": 0.396, "conductance_per_fOhm_m2": 1.117, "perfect_crystal's_ballistic_conductance_per_fOhm_m2": 2.0, "percent_of_channels_reflected": 44.2, "program's_estimate_of_the_k_sum's_error_in_the_conductance_percent": 0.7}, "PBEsol+SOC": {"specific_resistance_fOhm_m2": 0.416, "conductance_per_fOhm_m2": 1.073, "perfect_crystal's_ballistic_conductance_per_fOhm_m2": 1.94, "percent_of_channels_reflected": 44.7, "program's_estimate_of_the_k_sum's_error_in_the_conductance_percent": 1.0}}, "clean_boundary's_specific_resistance_fOhm_m2": {"r²SCAN": 0.284, "PBEsol": 0.279, "LAK": 0.298, "PBEsol+SOC": 0.328}, "added_resistance_fOhm_m2": {"r²SCAN": 0.094, "PBEsol": 0.093, "LAK": 0.097, "PBEsol+SOC": 0.088}, "added_as_percent_of_the_clean": {"r²SCAN": 33, "PBEsol": 33, "LAK": 33, "PBEsol+SOC": 27}, "agreement": "All 4 methods with a value have it raise the resistance, by 27% to 33%.", "in_r²SCAN": {"guest's_neighbours_within_1.25_times_its_shortest_bonds_A": {"Ir": [2.75, 2.75, 2.75, 2.75, 2.75, 2.75, 2.77, 2.77, 2.84, 2.84, 2.84, 2.84]}, "widening_over_the_clean_boundary_A": 0.02, "grains'_slide_from_the_start_A": 0.0, "largest_change_in_a_distance_under_3.5_A_from_the_start_A": 0.01, "guest's_Bader_charge_e": 1.63}, "notes_on_the_results": {"doubts": ["In r²SCAN and PBEsol and LAK and PBEsol+SOC this cell or the clean one lacks the second, refined self-consistent run, so their difference is less sure."]}}, {"guests_per_nm2": 2.72, "guests'_spacing_along_their_rows_and_between_those_A": [6.1, 6.0], "doubts": ["Some of these results are doubtful; see the notes after them."], "results": {"r²SCAN": {"specific_resistance_fOhm_m2": 0.541, "conductance_per_fOhm_m2": 0.9695, "perfect_crystal's_ballistic_conductance_per_fOhm_m2": 2.04, "percent_of_channels_reflected": 52.4, "program's_estimate_of_the_k_sum's_error_in_the_conductance_percent": 0.9}, "PBEsol": {"specific_resistance_fOhm_m2": 0.53, "conductance_per_fOhm_m2": 0.9823, "perfect_crystal's_ballistic_conductance_per_fOhm_m2": 2.05, "percent_of_channels_reflected": 52.1, "program's_estimate_of_the_k_sum's_error_in_the_conductance_percent": 0.9}, "LAK": {"specific_resistance_fOhm_m2": 0.566, "conductance_per_fOhm_m2": 0.9397, "perfect_crystal's_ballistic_conductance_per_fOhm_m2": 2.01, "percent_of_channels_reflected": 53.2, "program's_estimate_of_the_k_sum's_error_in_the_conductance_percent": 0.9}, "PBEsol+SOC": {"specific_resistance_fOhm_m2": 0.58, "conductance_per_fOhm_m2": 0.9129, "perfect_crystal's_ballistic_conductance_per_fOhm_m2": 1.94, "percent_of_channels_reflected": 52.9, "program's_estimate_of_the_k_sum's_error_in_the_conductance_percent": 0.9}}, "clean_boundary's_specific_resistance_fOhm_m2": {"r²SCAN": 0.284, "PBEsol": 0.279, "LAK": 0.298, "PBEsol+SOC": 0.328}, "added_resistance_fOhm_m2": {"r²SCAN": 0.256, "PBEsol": 0.252, "LAK": 0.267, "PBEsol+SOC": 0.252}, "added_as_percent_of_the_clean": {"r²SCAN": 90, "PBEsol": 90, "LAK": 90, "PBEsol+SOC": 77}, "agreement": "All 4 methods with a value have it raise the resistance, by 77% to 90%.", "in_r²SCAN": {"guest's_neighbours_within_1.25_times_its_shortest_bonds_A": {"Ir": [2.72, 2.72, 2.76, 2.76, 2.77, 2.77, 2.77, 2.77, 2.87, 2.87, 2.87, 2.87]}, "widening_over_the_clean_boundary_A": 0.06, "grains'_slide_from_the_start_A": 0.0, "largest_change_in_a_distance_under_3.5_A_from_the_start_A": 0.07, "guest's_Bader_charge_e": 1.64}, "notes_on_the_results": {"doubts": ["In r²SCAN and PBEsol and LAK and PBEsol+SOC this cell or the clean one lacks the second, refined self-consistent run, so their difference is less sure."]}}, {"guests_per_nm2": 8.16, "guests'_spacing_along_their_rows_and_between_those_A": [2.7, 4.5], "doubts": ["Some of these results are doubtful; see the notes after them."], "results": {"r²SCAN": {"specific_resistance_fOhm_m2": 1.31, "conductance_per_fOhm_m2": 0.5557, "perfect_crystal's_ballistic_conductance_per_fOhm_m2": 2.04, "percent_of_channels_reflected": 72.7, "program's_estimate_of_the_k_sum's_error_in_the_conductance_percent": 0.8}, "PBEsol": {"specific_resistance_fOhm_m2": 1.23, "conductance_per_fOhm_m2": 0.5822, "perfect_crystal's_ballistic_conductance_per_fOhm_m2": 2.05, "percent_of_channels_reflected": 71.6, "program's_estimate_of_the_k_sum's_error_in_the_conductance_percent": 0.9}, "LAK": {"specific_resistance_fOhm_m2": 1.41, "conductance_per_fOhm_m2": 0.5245, "perfect_crystal's_ballistic_conductance_per_fOhm_m2": 2.0, "percent_of_channels_reflected": 73.8, "program's_estimate_of_the_k_sum's_error_in_the_conductance_percent": 0.8}, "PBEsol+SOC": {"specific_resistance_fOhm_m2": 1.25, "conductance_per_fOhm_m2": 0.5669, "perfect_crystal's_ballistic_conductance_per_fOhm_m2": 1.94, "percent_of_channels_reflected": 70.7, "program's_estimate_of_the_k_sum's_error_in_the_conductance_percent": 0.8}}, "clean_boundary's_specific_resistance_fOhm_m2": {"r²SCAN": 0.284, "PBEsol": 0.279, "LAK": 0.298, "PBEsol+SOC": 0.328}, "added_resistance_fOhm_m2": {"r²SCAN": 1.02, "PBEsol": 0.95, "LAK": 1.11, "PBEsol+SOC": 0.92}, "added_as_percent_of_the_clean": {"r²SCAN": 360, "PBEsol": 341, "LAK": 372, "PBEsol+SOC": 280}, "agreement": "All 4 methods with a value have it raise the resistance, by 280% to 372%.", "in_r²SCAN": {"guest's_neighbours_within_1.25_times_its_shortest_bonds_A": {"Sc": [2.72, 2.72], "Ir": [2.8, 2.8, 2.83, 2.83, 2.83, 2.83, 2.83, 2.83, 2.83, 2.83]}, "widening_over_the_clean_boundary_A": 0.2, "grains'_slide_from_the_start_A": 0.0, "largest_change_in_a_distance_under_3.5_A_from_the_start_A": 0.14, "guest's_Bader_charge_e": 1.56}, "notes_on_the_results": {"doubts": ["In r²SCAN and PBEsol and LAK and PBEsol+SOC this cell or the clean one lacks the second, refined self-consistent run, so their difference is less sure."]}}], "the_boundary": {"about": "In r²SCAN, for the clean boundary in the periodic bicrystal. A bond joins atoms within 3.28 Å. An atom is disturbed if its neighbours lie, as a root mean square, over a tenth of the shortest bond from their places in either grain.", "lattice_constants_A": [3.845, 3.845, 3.845], "energy_J_m2": 0.605, "excess_volume_A3_per_A2": 0.13, "repeat's_area_A2": 12.3, "the_boundary's_plane_is": "a mirror", "disturbed_atoms_per_nm2": 24.5, "net_bonds_missing_per_nm2": 8.2, "shortest_distances_A": {"bicrystal": {"Ir–Ir": 2.58}, "bulk": {"Ir–Ir": 2.72}}}, "structure_at_8.16_guests_per_nm2": {"guest's_place_among_the_atoms_between_counted_from_0": 8, "repeat_in_the_plane_A": [[2.7188, 0.0, 0.0], [1.3594, 4.5086, 0.0]], "lower_crystal": {"fills_the_heights_below_A": 2.959, "vectors_A": [[-2.7188, 0.0, 0.0], [1.3594, -4.5086, 0.0], [1.3594, -2.0494, 1.1593]], "atoms_A": [["Ir", 2.039, 1.018, 5.858]]}, "atoms_between_A": [["Ir", 0.679, 0.605, 3.549], ["Ir", 3.398, 3.066, 4.693], ["Ir", 2.039, 1.019, 5.869], ["Ir", 2.039, 3.476, 7.02], ["Ir", 0.679, 1.424, 8.153], ["Ir", 3.398, 3.892, 9.372], ["Ir", 2.039, 1.861, 10.525], ["Ir", 2.039, 4.313, 11.604], ["Sc", 0.679, 2.249, 12.979], ["Ir", 2.038, 4.313, 14.355], ["Ir", 2.039, 1.861, 15.433], ["Ir", 3.398, 3.892, 16.586], ["Ir", 0.68, 1.424, 17.806], ["Ir", 2.039, 3.476, 18.939], ["Ir", 2.039, 1.019, 20.089], ["Ir", 3.399, 3.066, 21.265], ["Ir", 0.68, 0.605, 22.409]], "upper_crystal": {"fills_the_heights_above_A": 22.999, "vectors_A": [[2.7188, 0.0, 0.0], [-1.3594, 4.5086, 0.0], [-1.3594, 2.0494, 1.1593]], "atoms_A": [["Ir", 2.039, 1.018, 20.101]]}}, "run_times": ["r²SCAN relaxation between two leads, in our DFT code, 2 runs (29 atoms): 38 to 213 s each on 16 vCPUs (AMD EPYC, Intel Xeon Platinum 8124M).", "r²SCAN relaxation of a bicrystal and its third vector, in our DFT code (154 atoms): 455 s on 32 vCPUs (AMD EPYC 9755).", "r²SCAN relaxation of a bicrystal and its third vector, in our DFT code (154 atoms): 13 s on one H200.", "r²SCAN relaxation between two leads, in our DFT code, 2 runs (87 to 203 atoms): 393 to 1,758 s each on 32 vCPUs (AMD EPYC 9755, Intel Xeon).", "r²SCAN transmission in our DFT code (301 atoms): 597 s on one H100.", "PBEsol transmission in our DFT code (301 atoms): 410 s on one H100.", "LAK transmission in our DFT code (301 atoms): 606 s on one H100.", "PBEsol+SOC transmission in our DFT code, 2 runs (129 to 301 atoms): 502 to 3,944 s each on one H100.", "r²SCAN transmission in our DFT code, 2 runs (43 atoms): 221 to 889 s each on 16 vCPUs (AMD EPYC, Intel Xeon 6975P-C).", "PBEsol transmission in our DFT code, 2 runs (43 atoms): 133 to 714 s each on 16 vCPUs (AMD EPYC, Intel Xeon 6975P-C).", "LAK transmission in our DFT code, 2 runs (43 atoms): 226 to 1,989 s each on 16 vCPUs (AMD EPYC, AMD EPYC 9755).", "PBEsol+SOC transmission in our DFT code, 2 runs (43 atoms): 1,270 to 1,476 s each on 32 vCPUs (AMD EPYC, Intel Xeon).", "r²SCAN relaxation of a bicrystal and its third vector, in our DFT code, 4 runs (22 to 66 atoms): 23 to 213 s each on 16 vCPUs (AMD EPYC, AMD EPYC 9755, Intel Xeon 6975P-C).", "r²SCAN transmission in our DFT code (129 atoms): 1,604 s on 32 vCPUs (AMD EPYC).", "PBEsol transmission in our DFT code (129 atoms): 2,121 s on 32 vCPUs (AMD EPYC 9755).", "LAK transmission in our DFT code (129 atoms): 3,517 s on 32 vCPUs (AMD EPYC 9755)."]}